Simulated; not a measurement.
{"material": "amorphous SiO₂/largely crystalline HfO₂ with an oxide layer of 75% Al and 25% Pb", "family": "dipole layers between amorphous silica and largely crystalline hafnia", "design": {"dopant": "Pb", "codopant": "Al", "share": 75}, "added_cations_1e14_per_cm2": {"Al": 5.44, "Pb": 1.81}, "method": "Learned potentials made this structure. NEP89 quenched the two films, and PET-MAD relaxed them, and then, with every mass set to 25 u, melted the middle of the stack at 5000 K, held it at 3200 K for 4.5 ps, cooled it to 1400 K in 9 ps and then to 100 K, and relaxed it. r²SCAN at 500 eV (PAW, Γ point, dipole correction) then relaxed it for up to 12 steps, towards 0.12 eV/Å. Atoms tagged 0 stayed where the potentials put them, and those tagged 2 moved as one body. The undoped stacks' and crystalline oxides' values were calculated beforehand in the DFT code, with the same PAW files. A threshold shift is the vacuum step of a blank, which is the same stack with a layer of HfO₂, less this stack's.", "check_against_measurements": "This method missed its check: for six elements, differences between mean shifts were 0.32 V off, where 0.25 was allowed and predicting no change gives 0.44. That supports a large change's direction, and not its size. The other quantities are unchecked. Measured with Al alone, in other stacks: +40 mV for each 10¹⁴/cm² (Suarez-Segovia et al., IEEE Electron Device Letters), and +0.12 V for 0.56 nm of its oxide (Zheng et al., IEEE Transactions on Electron Devices, 2022). No measured shift was compared for Pb.", "limits": "There is no silicon channel, gate metal or fixed charge, and the layer was put at the interface by hand. The potentials have no explicit long-range electrostatics. PET-MAD's energies favour large dipoles more than r²SCAN's do, so it probably exaggerates differences between layers. The slab's free faces can set its gap. The melt's height is fixed by an assumed volume for each oxide, which the added thickness mostly repeats.", "note": "This is one small glass. Its step scatters from glass to glass by 0.6 to 1.2 V, depending on the layer, so only the mean of many is a prediction. A state's shares are as the DFT code divides it among the atoms, and another division would give other shares.", "zero_of_the_shifts": "The blank only adds HfO₂ to HfO₂, which should shift nothing, yet its vacuum step lies 0.26 ± 0.05 V from that of the stack with no layer, for an unknown cause. So the zero of these shifts is unsure by about that much, and those from the blank were mostly more negative than the measured ones. This layer's mean shift is negative from the blank and positive from the stack with no layer, so the calculation doesn't show which way it moves a threshold.", "threshold_shift_of_all_cells_V": {"mean": -0.208, "standard_error": 0.081, "cells": 128, "mean_from_the_stack_with_no_layer": 0.057}, "r2SCAN": {"vacuum_step_hafnia_less_silica_eV": -1.128, "slab_gap_eV": 4.063, "highest_filled_state_shares": {"O": 0.94, "Si": 0.01, "Hf": 0.02, "Pb": 0.02, "Al": 0.01}, "lowest_empty_state_shares": {"O": 0.39, "Si": 0.0, "Hf": 0.58, "Pb": 0.01, "Al": 0.02}, "threshold_shift_V": -0.649, "largest_force_left_eV_per_angstrom": 0.054, "dopants": {"Al": {"effective_coordination_number": 4.08, "oxygen_bond_angstrom": 1.792, "share_of_its_oxygens_on_Si": 0.5, "share_of_its_oxygens_on_Hf": 0.59}, "Pb": {"effective_coordination_number": 3.51, "oxygen_bond_angstrom": 2.352, "share_of_its_oxygens_on_Si": 0.62, "share_of_its_oxygens_on_Hf": 0.62}}, "Si_O_Si_bridges": 39, "oxygens_on_one_Si": 18, "O_O_bonds": 0}, "structure_from_the_learned_potentials": {"cell_angstrom": [10.5, 10.5, 29.0], "elements": "O O Si O Si Si Si O O O O Si O O O O O O O Si O Si O Si O Si Si O O Si O Si O O O O O Si O O Si O Si Si O O Si O O O O Si Si O O O Si O Si O O O O O O O O Si O Si Si O O O O O Hf O O Hf Hf Hf O O Hf O O O O O Hf O O Hf Hf Hf Hf O O O O O Hf O Hf O O O Hf O O O O O O O Hf Hf Hf Hf Hf O Hf Hf O O O O O O Hf O O Hf O O O Hf O O Hf O O O O Pb O Al Al O O Al O O Pb O O O O O Al Al Al", "tags": "1010111001001001011010101001001001000011101110100000010011100111011000101121211111112112222112121211112112212112222211111121211111112111122111111111111111111111111", "positions_angstrom": [[3.357, 1.279, 10.031], [4.858, 1.587, 7.65], [5.03, 6.901, 9.587], [4.294, 5.002, 6.728], [1.051, 2.148, 13.391], [2.977, 0.871, 11.584], [2.421, 8.353, 12.552], [9.667, 4.363, 6.133], [8.791, 8.791, 8.276], [1.468, 1.607, 11.828], [9.619, 6.216, 7.796], [8.195, 3.984, 6.754], [4.5, 5.85, 10.73], [8.882, 0.385, 5.182], [7.023, 5.058, 6.397], [8.418, 0.93, 12.616], [2.601, 3.229, 5.917], [3.87, 1.499, 12.756], [5.472, 1.074, 14.874], [2.325, 1.642, 6.018], [9.244, 6.541, 12.488], [7.65, 1.052, 6.027], [8.312, 2.175, 15.002], [9.894, 7.629, 8.532], [7.625, 8.857, 12.162], [5.708, 5.776, 6.985], [1.197, 8.036, 6.257], [8.951, 2.855, 10.733], [0.794, 8.129, 7.854], [0.125, 5.529, 6.702], [5.382, 9.546, 12.999], [8.999, 10.402, 8.282], [2.305, 1.253, 7.621], [10.197, 2.705, 18.313], [0.942, 1.291, 5.275], [7.701, 0.554, 7.579], [5.988, 5.991, 8.573], [3.509, 1.893, 8.528], [5.645, 8.12, 10.512], [6.643, 2.637, 10.085], [4.621, 6.08, 12.342], [0.524, 9.231, 5.404], [6.18, 9.284, 11.567], [5.33, 10.003, 14.558], [2.138, 3.156, 13.967], [8.339, 3.732, 8.35], [8.781, 9.725, 12.909], [3.242, 3.494, 8.537], [4.696, 9.592, 7.094], [5.389, 7.23, 6.324], [7.774, 2.646, 5.974], [4.857, 0.524, 6.392], [4.173, 8.086, 7.001], [10.077, 9.179, 12.1], [3.883, 7.493, 8.495], [3.593, 0.827, 5.409], [7.79, 3.747, 9.914], [3.76, 7.43, 12.639], [10.207, 7.571, 11.691], [1.544, 5.079, 7.362], [6.196, 0.616, 5.494], [10.161, 2.913, 13.21], [5.882, 3.565, 15.018], [9.983, 7.397, 10.098], [0.556, 6.672, 5.636], [9.101, 0.528, 9.762], [1.32, 7.357, 11.876], [10.387, 0.167, 5.762], [2.803, 8.039, 6.14], [2.924, 4.26, 7.132], [8.612, 2.529, 13.475], [10.269, 0.291, 7.372], [5.099, 2.758, 20.56], [8.564, 0.907, 21.016], [6.166, 4.52, 21.995], [10.055, 9.822, 18.454], [1.891, 6.266, 22.972], [3.0, 1.22, 18.946], [2.756, 9.752, 11.724], [1.595, 6.305, 19.17], [5.483, 5.538, 15.041], [9.114, 1.098, 19.033], [6.197, 6.16, 12.929], [8.584, 7.947, 20.989], [9.576, 1.018, 22.749], [7.681, 0.975, 17.448], [0.627, 1.014, 19.917], [6.164, 1.02, 22.002], [8.362, 2.768, 23.096], [3.221, 8.018, 22.933], [7.054, 6.272, 21.376], [2.38, 6.544, 17.376], [3.184, 8.141, 19.209], [1.891, 9.764, 22.975], [4.141, 8.018, 21.053], [7.054, 2.769, 21.377], [1.522, 2.735, 19.385], [8.36, 6.262, 23.092], [5.107, 6.259, 20.529], [8.901, 9.19, 14.425], [7.649, 5.189, 10.57], [7.652, 6.289, 19.16], [9.578, 4.518, 22.737], [7.595, 9.648, 19.4], [4.067, 2.607, 14.51], [3.217, 1.016, 22.923], [0.14, 2.76, 22.033], [0.688, 4.53, 19.743], [7.054, 9.77, 21.38], [8.585, 4.664, 20.988], [2.647, 6.223, 21.06], [8.36, 9.764, 23.102], [0.139, 6.265, 22.036], [0.138, 9.764, 22.045], [6.164, 8.02, 22.004], [0.851, 4.513, 23.809], [4.156, 4.522, 21.072], [4.156, 1.018, 21.112], [3.777, 8.095, 17.153], [9.126, 4.477, 18.94], [2.056, 10.175, 15.324], [3.552, 4.171, 15.966], [9.576, 8.018, 22.745], [6.66, 9.683, 17.618], [3.219, 4.52, 22.921], [8.195, 8.207, 17.186], [4.756, 10.154, 17.658], [2.62, 9.857, 21.081], [7.796, 3.824, 12.99], [3.25, 4.285, 19.011], [1.54, 9.779, 19.218], [5.095, 9.792, 20.566], [0.851, 1.018, 23.818], [7.098, 2.737, 16.46], [6.388, 0.129, 10.758], [3.96, 9.453, 15.267], [0.673, 8.031, 19.796], [1.89, 2.765, 22.97], [0.85, 8.012, 23.817], [6.499, 9.29, 15.489], [9.225, 7.993, 19.011], [10.119, 6.274, 18.343], [7.852, 2.779, 19.519], [2.635, 2.761, 21.12], [1.841, 8.691, 14.022], [2.13, 5.632, 15.047], [5.608, 5.237, 17.216], [6.857, 6.448, 17.53], [4.009, 1.205, 17.475], [5.69, 7.813, 17.806], [4.11, 6.877, 15.521], [7.892, 8.178, 15.41], [5.141, 2.555, 17.508], [8.09, 4.264, 17.224], [0.292, 2.216, 9.809], [4.107, 4.947, 13.414], [7.17, 6.561, 15.616], [3.068, 1.408, 15.971], [0.841, 0.842, 14.305], [2.026, 9.466, 17.201], [7.669, 1.318, 10.722], [4.301, 4.15, 17.573], [7.829, 5.464, 12.282]]}, "structure_after_r2SCAN": {"cell_angstrom": [10.5, 10.5, 29.0], "elements": "O O Si O Si Si Si O O O O Si O O O O O O O Si O Si O Si O Si Si O O Si O Si O O O O O Si O O Si O Si Si O O Si O O O O Si Si O O O Si O Si O O O O O O O O Si O Si Si O O O O O Hf O O Hf Hf Hf O O Hf O O O O O Hf O O Hf Hf Hf Hf O O O O O Hf O Hf O O O Hf O O O O O O O Hf Hf Hf Hf Hf O Hf Hf O O O O O O Hf O O Hf O O O Hf O O Hf O O O O Pb O Al Al O O Al O O Pb O O O O O Al Al Al", "tags": "1010111001001001011010101001001001000011101110100000010011100111011000101121211111112112222112121211112112212112222211111121211111112111122111111111111111111111111", "positions_angstrom": [[3.408, 1.232, 9.992], [4.858, 1.587, 7.65], [5.038, 6.906, 9.545], [4.294, 5.002, 6.728], [1.137, 2.17, 13.26], [2.97, 0.788, 11.502], [2.447, 8.306, 12.462], [9.667, 4.363, 6.133], [8.791, 8.791, 8.276], [1.491, 1.564, 11.71], [9.619, 6.216, 7.796], [8.195, 3.984, 6.754], [4.491, 5.838, 10.644], [8.882, 0.385, 5.182], [7.023, 5.058, 6.397], [8.479, 0.99, 12.471], [2.601, 3.229, 5.917], [3.85, 1.358, 12.702], [5.61, 1.068, 14.661], [2.325, 1.642, 6.018], [9.264, 6.642, 12.504], [7.65, 1.052, 6.027], [8.469, 2.209, 14.832], [9.894, 7.629, 8.532], [7.721, 8.928, 12.01], [5.708, 5.776, 6.985], [1.197, 8.036, 6.257], [8.964, 2.894, 10.685], [0.794, 8.129, 7.854], [0.125, 5.529, 6.702], [5.432, 9.542, 12.785], [8.999, 10.402, 8.282], [2.305, 1.253, 7.621], [10.404, 2.72, 18.013], [0.942, 1.291, 5.275], [7.701, 0.554, 7.579], [5.988, 5.991, 8.573], [3.509, 1.893, 8.528], [5.713, 8.108, 10.419], [6.636, 2.721, 10.127], [4.669, 6.07, 12.235], [0.524, 9.231, 5.404], [6.269, 9.308, 11.397], [5.438, 10.005, 14.337], [2.249, 3.169, 13.797], [8.339, 3.732, 8.35], [8.878, 9.81, 12.745], [3.242, 3.494, 8.537], [4.696, 9.592, 7.094], [5.389, 7.23, 6.324], [7.774, 2.646, 5.974], [4.857, 0.524, 6.392], [4.173, 8.086, 7.001], [10.171, 9.24, 11.939], [3.883, 7.493, 8.495], [3.593, 0.827, 5.409], [7.8, 3.804, 9.906], [3.781, 7.389, 12.556], [10.246, 7.606, 11.648], [1.544, 5.079, 7.362], [6.196, 0.616, 5.494], [10.272, 2.966, 13.028], [6.025, 3.537, 14.838], [9.979, 7.354, 10.082], [0.556, 6.672, 5.636], [9.141, 0.572, 9.733], [1.339, 7.308, 11.812], [10.387, 0.167, 5.762], [2.803, 8.039, 6.14], [2.924, 4.26, 7.132], [8.724, 2.603, 13.314], [10.269, 0.291, 7.372], [5.321, 2.77, 20.261], [8.773, 0.929, 20.706], [6.386, 4.53, 21.688], [10.254, 9.837, 18.17], [2.111, 6.276, 22.665], [3.22, 1.202, 18.718], [2.75, 9.672, 11.584], [1.797, 6.325, 18.908], [5.636, 5.511, 14.844], [9.321, 1.114, 18.723], [6.25, 6.218, 12.776], [8.802, 7.959, 20.691], [9.796, 1.028, 22.443], [7.856, 0.973, 17.181], [0.82, 1.039, 19.634], [6.384, 1.03, 21.695], [8.582, 2.778, 22.789], [3.44, 8.028, 22.626], [7.274, 6.282, 21.07], [2.541, 6.572, 17.108], [3.383, 8.13, 18.935], [2.111, 9.774, 22.668], [4.37, 8.027, 20.759], [7.274, 2.779, 21.07], [1.729, 2.748, 19.106], [8.58, 6.272, 22.785], [5.331, 6.267, 20.228], [9.035, 9.277, 14.251], [7.728, 5.271, 10.506], [7.861, 6.306, 18.885], [9.798, 4.528, 22.43], [7.808, 9.634, 19.102], [4.187, 2.612, 14.334], [3.436, 1.026, 22.616], [0.359, 2.77, 21.726], [0.895, 4.534, 19.466], [7.274, 9.78, 21.073], [8.801, 4.658, 20.683], [2.87, 6.233, 20.771], [8.58, 9.774, 22.796], [0.358, 6.275, 21.729], [0.358, 9.774, 21.738], [6.384, 8.03, 21.697], [1.071, 4.523, 23.502], [4.38, 4.534, 20.785], [4.376, 1.03, 20.808], [3.977, 8.109, 16.89], [9.352, 4.497, 18.642], [2.172, 10.21, 15.148], [3.714, 4.178, 15.773], [9.796, 8.028, 22.438], [6.86, 9.678, 17.329], [3.438, 4.53, 22.614], [8.379, 8.193, 16.892], [4.959, 10.142, 17.379], [2.848, 9.857, 20.793], [7.906, 3.922, 12.907], [3.448, 4.312, 18.755], [1.73, 9.79, 18.976], [5.318, 9.804, 20.256], [1.071, 1.028, 23.512], [7.267, 2.78, 16.286], [6.462, 0.139, 10.566], [4.061, 9.464, 15.026], [0.862, 8.042, 19.53], [2.11, 2.775, 22.663], [1.07, 8.022, 23.51], [6.615, 9.246, 15.215], [9.43, 8.008, 18.716], [10.331, 6.287, 18.063], [8.038, 2.797, 19.186], [2.857, 2.772, 20.824], [1.875, 8.674, 13.923], [2.25, 5.654, 14.887], [5.814, 5.213, 16.997], [7.067, 6.441, 17.257], [4.205, 1.186, 17.243], [5.887, 7.798, 17.531], [4.291, 6.872, 15.296], [8.036, 8.163, 15.125], [5.319, 2.541, 17.291], [8.302, 4.339, 16.939], [0.298, 2.282, 9.734], [4.24, 4.884, 13.263], [7.34, 6.545, 15.348], [3.21, 1.425, 15.79], [0.909, 0.886, 14.194], [2.204, 9.483, 16.99], [7.698, 1.37, 10.648], [4.5, 4.138, 17.347], [7.89, 5.55, 12.21]]}, "run_times": ["melt and quench of 2 cells with the learned potential PET-MAD, 64 runs (163 atoms): 2,264 to 5,360 s each on 4 vCPUs (AMD EPYC, Intel Xeon).", "r²SCAN relaxation, 128 runs (163 atoms): 98 to 851 s each on 16 vCPUs (AMD EPYC, Intel Xeon).", "HSE06 single point, 4 runs (163 atoms): 408 to 839 s each on 16 vCPUs (AMD EPYC, Intel Xeon)."]}